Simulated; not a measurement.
{"material": "amorphous Hf₀.₆La₀.₄O₁.₅₄N₀.₁₇ on GaAs", "family": "amorphous insulators on silicon, germanium and other cubic channels", "design": {"channel": "GaAs", "host": "Hf", "guest": "La", "share": 0.4, "nitrogen": 0.1}, "what": "one periodic stack of amorphous Hf₀.₆La₀.₄O₁.₅₄N₀.₁₇ and GaAs(001), with two interfaces", "formula": "Ga48Hf27La18As40N8O81", "method": "A stack is periodic, with two abrupt interfaces on GaAs(001), and has no native oxide, interlayer, hydrogen or fixed charge. Both of the channel's faces end in Ga. The insulator has just enough extra anions to take the electrons of the faces' cut bonds. The insulator was melted and quenched between the faces by the learned potential PET-MAD, with every mass set to 25 u, under restraints that keep the channel whole, its back bonds free of anions, the anions apart and the film unpolarised. Then r²SCAN relaxed it for up to about eight steps at one k-point, with the channel's inner planes held, and lined up the two sides by the potentials at their atoms. The insulator's edges are medians over 6 cells of the glass alone, which PET-MAD quenched and r²SCAN relaxed. They are from PBE0 with 1/ε∞ of exact exchange, in one snapshot of PET-MAD's zero-point and 300 K vibrations. The channel's edges are HSE06's at r²SCAN's lattice, with the valence edge raised as spin–orbit coupling raises r²SCAN's. The code is our DFT code, but for the channel's lattice and spin–orbit shift and the glass's ε∞, which are VASP's.", "check_against_measurements": {"summary": "This method failed its check, against internal photoemission from one group on 12 channels and photoemission from seven groups on silicon. Between channels, a change in the insulator's conduction edge over the channel's valence edge was 0.68 eV off (root mean square), where 0.5 was allowed and predicting no change gives 0.70. A change of insulator was 0.69 eV off for electrons, against 0.64, and 0.87 for holes, against 0.92. Without silica, both were about twice as far off as predicting no change. Against internal photoemission, the conduction edges of insulators other than silica lay 0.5 eV too low on silicon, on average, and 0.5 eV too high on germanium. Barriers for holes were 0.7 eV too high on average, and Al₂O₃'s and HfO₂'s on silicon 0.9 to 2.3 eV too high. Nine of the alloy channels weren't compared, SiGe among them. The channel's gap, which the barrier for electrons subtracts, is unchecked, as are the density, the permittivity and the bonds.", "properties": {}}, "caveats": ["The potential feels no long-range field, and it sets where the ions near the interface end up, and so the interface's dipole. Melting eight pairs again in r²SCAN moved their mean barriers by up to 0.7 eV, and the standard errors leave that out.", "A stack has a gap if r²SCAN gives it over 0.3 eV at its one k-point. The others are averaged in, and the mean is unsound if they are the majority.", "By our own rule, a cell is partly crystallised if its cations' strongest Bragg peak is over half a perfect crystal's. Glassy ones have 0.15 to 0.4 of it, and some lie between.", "The hybrid's gaps of these glasses can miss those of real films by about 2 eV either way. Silica's is 9.9 eV against a measured 8.9 (Afanas'ev and Stesmans, 2000)."], "this_stack": {"electron_barrier_ev": 2.066, "hole_barrier_ev": 1.543, "r2scan_gap_at_one_k_point_ev": 1.813}, "mean_of_all_stacks": {"electron_barrier_ev": 1.958, "hole_barrier_ev": 1.652, "percent_with_a_gap": 90.0}, "partly_crystallised": false, "strongest_bragg_peak_of_the_cations": 0.212, "mean_atom_of_the_channel_faces": {"bonds_to_insulator_anions": 2.0, "bonds_to_insulator_cations": 0.0, "bonds_along_the_face": 0.0, "share_with_under_four_bonds": 0.0}, "largest_force_left_ev_angstrom": 0.074, "quench_ps": 13.8, "structure_from_learned_potential": {"lattice_angstrom": [[11.336, 0.0, 0.0], [0.0, 11.336, 0.0], [0.0, 0.0, 31.697]], "sites_fractional": [["Ga", 0.0339, 0.0141, 0.4544], ["Ga", 0.2225, 0.2403, 0.4461], ["Ga", 0.9582, 0.4933, 0.4455], ["Ga", 0.2871, 0.7615, 0.444], ["Ga", 0.4703, 0.996, 0.4514], ["Ga", 0.7851, 0.2581, 0.4537], ["Ga", 0.5643, 0.5033, 0.4504], ["Ga", 0.727, 0.7407, 0.453], ["As", 0.1133, 0.3838, 0.4045], ["As", 0.3692, 0.1324, 0.403], ["As", 0.1335, 0.8723, 0.4052], ["As", 0.3942, 0.6106, 0.4054], ["As", 0.6478, 0.3635, 0.403], ["As", 0.8905, 0.1203, 0.4075], ["As", 0.6189, 0.8836, 0.4082], ["As", 0.8612, 0.6365, 0.4021], ["Ga", 0.9997, 0.2495, 0.3584], ["Ga", 0.25, 0.0005, 0.3579], ["Ga", 0.0022, 0.7517, 0.359], ["Ga", 0.2518, 0.5034, 0.3592], ["Ga", 0.5027, 0.2514, 0.3588], ["Ga", 0.7509, 0.0016, 0.3613], ["Ga", 0.5043, 0.7528, 0.3596], ["Ga", 0.7523, 0.5012, 0.3566], ["As", 0.125, 0.125, 0.3129], ["As", 0.375, 0.375, 0.3129], ["As", 0.125, 0.625, 0.3129], ["As", 0.375, 0.875, 0.3129], ["As", 0.625, 0.125, 0.3129], ["As", 0.875, 0.375, 0.3129], ["As", 0.625, 0.625, 0.3129], ["As", 0.875, 0.875, 0.3129], ["Ga", 0.0, 0.0, 0.2682], ["Ga", 0.25, 0.25, 0.2682], ["Ga", 0.0, 0.5, 0.2682], ["Ga", 0.25, 0.75, 0.2682], ["Ga", 0.5, 0.0, 0.2682], ["Ga", 0.75, 0.25, 0.2682], ["Ga", 0.5, 0.5, 0.2682], ["Ga", 0.75, 0.75, 0.2682], ["As", 0.125, 0.375, 0.2235], ["As", 0.375, 0.125, 0.2235], ["As", 0.125, 0.875, 0.2235], ["As", 0.375, 0.625, 0.2235], ["As", 0.625, 0.375, 0.2235], ["As", 0.875, 0.125, 0.2235], ["As", 0.625, 0.875, 0.2235], ["As", 0.875, 0.625, 0.2235], ["Ga", 0.0, 0.25, 0.1788], ["Ga", 0.25, 0.0, 0.1788], ["Ga", 0.0, 0.75, 0.1788], ["Ga", 0.25, 0.5, 0.1788], ["Ga", 0.5, 0.25, 0.1788], ["Ga", 0.75, 0.0, 0.1788], ["Ga", 0.5, 0.75, 0.1788], ["Ga", 0.75, 0.5, 0.1788], ["As", 0.125, 0.125, 0.1341], ["As", 0.375, 0.375, 0.1341], ["As", 0.125, 0.625, 0.1341], ["As", 0.375, 0.875, 0.1341], ["As", 0.625, 0.125, 0.1341], ["As", 0.875, 0.375, 0.1341], ["As", 0.625, 0.625, 0.1341], ["As", 0.875, 0.875, 0.1341], ["Ga", 0.999, 0.0048, 0.0872], ["Ga", 0.2521, 0.2491, 0.0918], ["Ga", 0.0034, 0.4979, 0.0905], ["Ga", 0.2531, 0.7494, 0.0872], ["Ga", 0.5023, 0.9977, 0.0895], ["Ga", 0.7503, 0.251, 0.0868], ["Ga", 0.5009, 0.5009, 0.0868], ["Ga", 0.7492, 0.7504, 0.0924], ["As", 0.1396, 0.3805, 0.0475], ["As", 0.3812, 0.1334, 0.046], ["As", 0.1328, 0.8838, 0.0405], ["As", 0.3832, 0.6317, 0.0391], ["As", 0.6257, 0.3752, 0.0385], ["As", 0.8782, 0.1329, 0.0389], ["As", 0.6317, 0.8718, 0.0464], ["As", 0.8756, 0.6295, 0.048], ["Ga", 0.0345, 0.2515, 0.0011], ["Ga", 0.2455, 0.0428, 0.9981], ["Ga", 0.9705, 0.7794, 0.0053], ["Ga", 0.2747, 0.483, 0.9976], ["Ga", 0.4708, 0.2717, 0.9952], ["Ga", 0.7604, 0.9828, 0.9999], ["Ga", 0.5324, 0.7437, 0.9953], ["Ga", 0.736, 0.5323, 0.0015], ["O", 0.5559, 0.0061, 0.8737], ["Hf", 0.7144, 0.5912, 0.6192], ["O", 0.7784, 0.254, 0.853], ["O", 0.0487, 0.2285, 0.8011], ["O", 0.7896, 0.9117, 0.6985], ["O", 0.304, 0.0059, 0.9437], ["La", 0.0274, 0.2976, 0.7327], ["Hf", 0.5473, 0.6194, 0.7234], ["La", 0.6268, 0.8771, 0.6445], ["O", 0.0062, 0.7063, 0.9537], ["Hf", 0.6815, 0.5666, 0.9077], ["Hf", 0.5048, 0.0107, 0.933], ["La", 0.2442, 0.7896, 0.942], ["O", 0.9119, 0.7183, 0.7238], ["O", 0.9949, 0.5693, 0.5769], ["La", 0.1704, 0.3143, 0.5669], ["Hf", 0.8221, 0.5518, 0.7417], ["La", 0.6676, 0.8315, 0.8514], ["O", 0.1931, 0.6675, 0.8084], ["La", 0.2479, 0.1265, 0.8044], ["Hf", 0.3826, 0.1065, 0.6947], ["Hf", 0.1041, 0.6489, 0.5332], ["Hf", 0.5569, 0.0756, 0.8069], ["O", 0.6172, 0.6377, 0.4743], ["N", 0.806, 0.7556, 0.6213], ["O", 0.1254, 0.383, 0.638], ["Hf", 0.0035, 0.511, 0.6398], ["O", 0.798, 0.81, 0.4973], ["O", 0.0059, 0.9258, 0.7655], ["O", 0.1807, 0.5569, 0.9587], ["O", 0.423, 0.6219, 0.5365], ["O", 0.633, 0.6316, 0.9707], ["O", 0.8431, 0.4523, 0.6244], ["N", 0.7943, 0.73, 0.7984], ["O", 0.5346, 0.4127, 0.8271], ["O", 0.2019, 0.1184, 0.7244], ["O", 0.821, 0.5027, 0.9508], ["Hf", 0.0096, 0.5271, 0.9433], ["O", 0.7396, 0.169, 0.4978], ["La", 0.8615, 0.2306, 0.6224], ["O", 0.5256, 0.8974, 0.7982], ["O", 0.1547, 0.115, 0.4737], ["O", 0.1315, 0.1418, 0.9751], ["O", 0.3065, 0.4755, 0.8722], ["Hf", 0.3329, 0.5025, 0.5028], ["Hf", 0.8416, 0.8635, 0.7595], ["O", 0.9757, 0.5757, 0.4973], ["La", 0.9137, 0.0966, 0.8331], ["Hf", 0.9284, 0.8424, 0.9122], ["O", 0.8311, 0.9474, 0.8777], ["O", 0.2719, 0.3279, 0.4933], ["O", 0.5703, 0.4504, 0.6247], ["Hf", 0.8823, 0.4673, 0.5407], ["O", 0.3672, 0.8611, 0.5752], ["O", 0.0874, 0.9169, 0.9266], ["La", 0.7194, 0.1341, 0.7177], ["O", 0.8683, 0.8795, 0.9753], ["O", 0.4384, 0.6919, 0.7681], ["O", 0.298, 0.1566, 0.5532], ["O", 0.6955, 0.2615, 0.6619], ["N", 0.3838, 0.2755, 0.6665], ["La", 0.4502, 0.3396, 0.7659], ["La", 0.8039, 0.2844, 0.9231], ["O", 0.9054, 0.1809, 0.6927], ["O", 0.1227, 0.0104, 0.8505], ["O", 0.0108, 0.7722, 0.8581], ["N", 0.4578, 0.0801, 0.7508], ["O", 0.6287, 0.3999, 0.9148], ["Hf", 0.1521, 0.9435, 0.7234], ["O", 0.7062, 0.6007, 0.6889], ["N", 0.562, 0.2134, 0.5717], ["O", 0.1853, 0.4407, 0.7205], ["Hf", 0.4137, 0.8669, 0.7504], ["La", 0.1182, 0.6228, 0.7421], ["O", 0.9607, 0.3194, 0.5629], ["O", 0.2278, 0.6572, 0.4855], ["O", 0.3744, 0.3821, 0.9706], ["Hf", 0.7082, 0.3764, 0.8131], ["O", 0.0571, 0.915, 0.6674], ["Hf", 0.1331, 0.093, 0.9098], ["N", 0.5563, 0.6955, 0.6038], ["Hf", 0.1677, 0.8344, 0.8302], ["Hf", 0.5023, 0.7822, 0.5511], ["O", 0.7962, 0.0635, 0.5829], ["Hf", 0.9007, 0.6347, 0.8391], ["La", 0.8766, 0.8737, 0.5527], ["O", 0.3715, 0.8766, 0.4775], ["O", 0.007, 0.5217, 0.8829], ["La", 0.4326, 0.3239, 0.89], ["O", 0.5288, 0.7934, 0.7022], ["O", 0.0263, 0.9473, 0.5074], ["O", 0.6369, 0.2268, 0.7805], ["O", 0.7484, 0.0031, 0.787], ["O", 0.7727, 0.5064, 0.8535], ["O", 0.7371, 0.5421, 0.5581], ["O", 0.5422, 0.0841, 0.662], ["Hf", 0.4342, 0.2469, 0.527], ["O", 0.1978, 0.5067, 0.5444], ["O", 0.4653, 0.8391, 0.9548], ["La", 0.1401, 0.3923, 0.8446], ["O", 0.3249, 0.9434, 0.6867], ["O", 0.824, 0.3773, 0.7633], ["O", 0.2144, 0.774, 0.7123], ["O", 0.664, 0.0274, 0.9574], ["O", 0.4848, 0.407, 0.4892], ["O", 0.382, 0.3948, 0.5629], ["La", 0.2383, 0.7787, 0.6374], ["Hf", 0.5428, 0.2678, 0.6328], ["N", 0.256, 0.9138, 0.78], ["O", 0.9648, 0.5491, 0.7886], ["La", 0.3917, 0.6253, 0.8376], ["O", 0.2877, 0.7936, 0.8734], ["O", 0.0526, 0.6738, 0.6553], ["O", 0.4873, 0.1838, 0.9461], ["O", 0.6486, 0.5254, 0.7643], ["O", 0.8076, 0.7063, 0.8947], ["O", 0.2745, 0.3364, 0.7937], ["O", 0.9899, 0.3516, 0.958], ["O", 0.8613, 0.3904, 0.4782], ["O", 0.4384, 0.179, 0.8321], ["O", 0.1197, 0.7957, 0.5663], ["O", 0.6213, 0.9127, 0.5572], ["Hf", 0.2941, 0.4326, 0.673], ["O", 0.2243, 0.2214, 0.8804], ["La", 0.2318, 0.9687, 0.5284], ["N", 0.3111, 0.5761, 0.6343], ["Hf", 0.9231, 0.799, 0.6674], ["Hf", 0.6566, 0.0873, 0.5424], ["O", 0.4323, 0.4942, 0.7115], ["O", 0.562, 0.6648, 0.8789], ["Hf", 0.4447, 0.5438, 0.5956], ["O", 0.4984, 0.0905, 0.4994], ["O", 0.9725, 0.158, 0.9013], ["O", 0.9498, 0.4872, 0.7013]]}, "structure_after_r2scan": {"lattice_angstrom": [[11.336, 0.0, 0.0], [0.0, 11.336, 0.0], [0.0, 0.0, 31.697]], "sites_fractional": [["Ga", 0.028, 0.0122, 0.4545], ["Ga", 0.2189, 0.2363, 0.4444], ["Ga", 0.9528, 0.4872, 0.4442], ["Ga", 0.2825, 0.7569, 0.4432], ["Ga", 0.4649, 0.9902, 0.45], ["Ga", 0.7795, 0.2537, 0.4519], ["Ga", 0.5555, 0.5028, 0.4486], ["Ga", 0.7268, 0.7339, 0.4509], ["As", 0.1103, 0.3814, 0.4037], ["As", 0.3674, 0.1298, 0.402], ["As", 0.129, 0.8699, 0.4051], ["As", 0.3918, 0.6114, 0.4034], ["As", 0.6435, 0.3621, 0.4021], ["As", 0.8883, 0.1182, 0.4064], ["As", 0.6181, 0.882, 0.4078], ["As", 0.8604, 0.6316, 0.4001], ["Ga", 0.9981, 0.2476, 0.3579], ["Ga", 0.2472, 0.9981, 0.3581], ["Ga", 0.001, 0.7499, 0.3587], ["Ga", 0.2498, 0.5013, 0.3592], ["Ga", 0.5008, 0.2497, 0.3586], ["Ga", 0.7495, 0.0003, 0.3611], ["Ga", 0.5043, 0.7529, 0.3592], ["Ga", 0.7497, 0.498, 0.3561], ["As", 0.125, 0.125, 0.3129], ["As", 0.375, 0.375, 0.3129], ["As", 0.125, 0.625, 0.3129], ["As", 0.375, 0.875, 0.3129], ["As", 0.625, 0.125, 0.3129], ["As", 0.875, 0.375, 0.3129], ["As", 0.625, 0.625, 0.3129], ["As", 0.875, 0.875, 0.3129], ["Ga", 0.0, 0.0, 0.2682], ["Ga", 0.25, 0.25, 0.2682], ["Ga", 0.0, 0.5, 0.2682], ["Ga", 0.25, 0.75, 0.2682], ["Ga", 0.5, 0.0, 0.2682], ["Ga", 0.75, 0.25, 0.2682], ["Ga", 0.5, 0.5, 0.2682], ["Ga", 0.75, 0.75, 0.2682], ["As", 0.125, 0.375, 0.2235], ["As", 0.375, 0.125, 0.2235], ["As", 0.125, 0.875, 0.2235], ["As", 0.375, 0.625, 0.2235], ["As", 0.625, 0.375, 0.2235], ["As", 0.875, 0.125, 0.2235], ["As", 0.625, 0.875, 0.2235], ["As", 0.875, 0.625, 0.2235], ["Ga", 0.0, 0.25, 0.1788], ["Ga", 0.25, 0.0, 0.1788], ["Ga", 0.0, 0.75, 0.1788], ["Ga", 0.25, 0.5, 0.1788], ["Ga", 0.5, 0.25, 0.1788], ["Ga", 0.75, 0.0, 0.1788], ["Ga", 0.5, 0.75, 0.1788], ["Ga", 0.75, 0.5, 0.1788], ["As", 0.125, 0.125, 0.1341], ["As", 0.375, 0.375, 0.1341], ["As", 0.125, 0.625, 0.1341], ["As", 0.375, 0.875, 0.1341], ["As", 0.625, 0.125, 0.1341], ["As", 0.875, 0.375, 0.1341], ["As", 0.625, 0.625, 0.1341], ["As", 0.875, 0.875, 0.1341], ["Ga", 0.9976, 0.0046, 0.0872], ["Ga", 0.2512, 0.2496, 0.0912], ["Ga", 0.0023, 0.4983, 0.0902], ["Ga", 0.251, 0.7501, 0.087], ["Ga", 0.5002, 0.9989, 0.0892], ["Ga", 0.7486, 0.251, 0.0866], ["Ga", 0.4995, 0.5005, 0.0868], ["Ga", 0.7479, 0.7508, 0.0922], ["As", 0.1343, 0.3779, 0.047], ["As", 0.377, 0.1316, 0.0449], ["As", 0.1283, 0.882, 0.0401], ["As", 0.3773, 0.628, 0.0398], ["As", 0.6214, 0.3737, 0.0384], ["As", 0.8727, 0.129, 0.0391], ["As", 0.6255, 0.8694, 0.0467], ["As", 0.8712, 0.6266, 0.0477], ["Ga", 0.0253, 0.2489, 0.001], ["Ga", 0.2368, 0.0411, 0.9975], ["Ga", 0.9641, 0.7773, 0.0052], ["Ga", 0.2662, 0.4816, 0.9968], ["Ga", 0.4648, 0.2728, 0.9944], ["Ga", 0.7517, 0.9801, 0.9996], ["Ga", 0.523, 0.7417, 0.9959], ["Ga", 0.7296, 0.531, 0.001], ["O", 0.5386, 0.0096, 0.874], ["Hf", 0.7072, 0.5874, 0.617], ["O", 0.7661, 0.2561, 0.8504], ["O", 0.03, 0.2115, 0.798], ["O", 0.7787, 0.9039, 0.6961], ["O", 0.2941, 0.0039, 0.9433], ["La", 0.0549, 0.2808, 0.729], ["Hf", 0.5409, 0.6132, 0.724], ["La", 0.6146, 0.8774, 0.6462], ["O", 0.995, 0.7009, 0.954], ["Hf", 0.6662, 0.5646, 0.908], ["Hf", 0.4925, 0.009, 0.9335], ["La", 0.2336, 0.7843, 0.9419], ["O", 0.8884, 0.7059, 0.7237], ["O", 0.9886, 0.5633, 0.5752], ["La", 0.1625, 0.3101, 0.565], ["Hf", 0.8127, 0.528, 0.7349], ["La", 0.6507, 0.8314, 0.8543], ["O", 0.1741, 0.6566, 0.8077], ["La", 0.2342, 0.1107, 0.8044], ["Hf", 0.37, 0.095, 0.6917], ["Hf", 0.096, 0.6439, 0.5314], ["Hf", 0.543, 0.0723, 0.8041], ["O", 0.613, 0.636, 0.4718], ["N", 0.7987, 0.7486, 0.6199], ["O", 0.125, 0.3776, 0.6363], ["Hf", 0.9977, 0.5006, 0.6378], ["O", 0.8143, 0.7939, 0.4925], ["O", 0.9904, 0.9173, 0.7635], ["O", 0.1721, 0.5554, 0.958], ["O", 0.4199, 0.6182, 0.5333], ["O", 0.6231, 0.6289, 0.9715], ["O", 0.8361, 0.4456, 0.6218], ["N", 0.7819, 0.7479, 0.8043], ["O", 0.5143, 0.4148, 0.8247], ["O", 0.1887, 0.1074, 0.722], ["O", 0.8104, 0.5002, 0.9501], ["Hf", 0.9993, 0.523, 0.9425], ["O", 0.7334, 0.1603, 0.4945], ["La", 0.8505, 0.2212, 0.6195], ["O", 0.5146, 0.893, 0.7985], ["O", 0.1523, 0.1096, 0.4707], ["O", 0.1218, 0.139, 0.9747], ["O", 0.2884, 0.4595, 0.8684], ["Hf", 0.3254, 0.4984, 0.5014], ["Hf", 0.8244, 0.861, 0.7585], ["O", 0.9706, 0.567, 0.4956], ["La", 0.9003, 0.088, 0.833], ["Hf", 0.916, 0.8354, 0.9124], ["O", 0.8187, 0.9459, 0.8807], ["O", 0.2628, 0.3253, 0.4913], ["O", 0.5576, 0.4387, 0.6229], ["Hf", 0.8751, 0.4617, 0.5395], ["O", 0.3628, 0.8583, 0.5739], ["O", 0.0751, 0.9127, 0.9281], ["La", 0.7391, 0.1666, 0.7243], ["O", 0.8594, 0.8755, 0.976], ["O", 0.428, 0.6836, 0.768], ["O", 0.2903, 0.1529, 0.5514], ["O", 0.6828, 0.2432, 0.6603], ["N", 0.3734, 0.2682, 0.6666], ["La", 0.4231, 0.3308, 0.7648], ["La", 0.7911, 0.2845, 0.9205], ["O", 0.9129, 0.1866, 0.6882], ["O", 0.1082, 0.9992, 0.8509], ["O", 0.9974, 0.7647, 0.859], ["N", 0.4435, 0.0698, 0.7488], ["O", 0.614, 0.3966, 0.9141], ["Hf", 0.139, 0.9309, 0.7222], ["O", 0.6938, 0.5837, 0.6861], ["N", 0.5539, 0.2085, 0.5689], ["O", 0.1876, 0.4449, 0.7178], ["Hf", 0.4041, 0.8603, 0.7505], ["La", 0.0971, 0.6141, 0.7414], ["O", 0.9538, 0.3125, 0.5609], ["O", 0.2194, 0.6504, 0.4829], ["O", 0.3672, 0.3818, 0.9702], ["Hf", 0.688, 0.3796, 0.8111], ["O", 0.0445, 0.906, 0.6658], ["Hf", 0.1209, 0.0861, 0.9096], ["N", 0.5518, 0.6914, 0.6015], ["Hf", 0.153, 0.8219, 0.83], ["Hf", 0.4955, 0.7773, 0.5488], ["O", 0.7823, 0.0548, 0.581], ["Hf", 0.8809, 0.6324, 0.8385], ["La", 0.8646, 0.8684, 0.5507], ["O", 0.3675, 0.8709, 0.4758], ["O", 0.9917, 0.5133, 0.8823], ["La", 0.4189, 0.3148, 0.8885], ["O", 0.5216, 0.786, 0.7028], ["O", 0.0198, 0.9521, 0.5082], ["O", 0.6125, 0.2308, 0.7806], ["O", 0.7369, 0.0107, 0.7843], ["O", 0.7531, 0.5055, 0.8532], ["O", 0.7291, 0.5355, 0.5559], ["O", 0.5132, 0.0704, 0.6533], ["Hf", 0.427, 0.2443, 0.5248], ["O", 0.1917, 0.5042, 0.5431], ["O", 0.4537, 0.8364, 0.9558], ["La", 0.1179, 0.3736, 0.8454], ["O", 0.3113, 0.9293, 0.6869], ["O", 0.7984, 0.3554, 0.7574], ["O", 0.1939, 0.7621, 0.7111], ["O", 0.6523, 0.0215, 0.9577], ["O", 0.4757, 0.4027, 0.4855], ["O", 0.3752, 0.3924, 0.5598], ["La", 0.2262, 0.7713, 0.636], ["Hf", 0.5303, 0.2548, 0.6311], ["N", 0.2423, 0.9014, 0.7794], ["O", 0.9319, 0.5424, 0.7866], ["La", 0.377, 0.6145, 0.8366], ["O", 0.2736, 0.7834, 0.8729], ["O", 0.0387, 0.6622, 0.6556], ["O", 0.4786, 0.1819, 0.9462], ["O", 0.6475, 0.5275, 0.7654], ["O", 0.7919, 0.7027, 0.8958], ["O", 0.2391, 0.32, 0.7882], ["O", 0.9804, 0.3503, 0.9587], ["O", 0.8557, 0.3842, 0.4761], ["O", 0.4214, 0.1769, 0.8286], ["O", 0.1148, 0.7904, 0.5647], ["O", 0.6201, 0.9028, 0.5457], ["Hf", 0.2942, 0.432, 0.6703], ["O", 0.2157, 0.2099, 0.8794], ["La", 0.2272, 0.9649, 0.5277], ["N", 0.3077, 0.5748, 0.6315], ["Hf", 0.9097, 0.7905, 0.6673], ["Hf", 0.6473, 0.0815, 0.539], ["O", 0.4318, 0.4857, 0.7108], ["O", 0.5439, 0.6592, 0.8797], ["Hf", 0.4413, 0.5397, 0.5932], ["O", 0.4898, 0.0889, 0.4965], ["O", 0.967, 0.1635, 0.8992], ["O", 0.9483, 0.4686, 0.6993]]}, "definitions": "The barrier for holes is the channel's valence edge less the insulator's, and that for electrons is the insulator's conduction edge less the channel's. By our own rule, the glass's valence edge passes over one filled level for every 20 anions, which in oxides usually puts it 0.2 to 0.7 eV under the highest, and with nitrogen can put it further. Its conduction edge passes over up to as many empty levels that are spread over fewer than ten atoms.", "run_times": ["r²SCAN and HSE06 on the channel's crystal in our DFT code (8 atoms): 46 s on 16 vCPUs (Intel Xeon).", "melt, quench and vibrations of the glass with PET-MAD, 6 runs (95 atoms): 2,082 to 2,188 s each on 4 vCPUs (AMD EPYC).", "r²SCAN relaxation of the glass in our DFT code, 6 runs (95 atoms): 188 to 1,425 s each on 16 vCPUs (AMD EPYC, Intel Xeon).", "levels of the glass in our DFT code, once with HSE06 and twice with dielectric-dependent PBE0, 6 runs (95 atoms): 432 to 1,003 s each on 16 vCPUs (AMD EPYC, Intel Xeon).", "melt and quench of the insulator on the channel with PET-MAD, 10 runs (222 atoms): 527 to 1,521 s each on 16 vCPUs (AMD EPYC, Intel Xeon).", "r²SCAN relaxation of the stack in our DFT code, 10 runs (222 atoms): 292 to 665 s each on 16 vCPUs (AMD EPYC, Intel Xeon)."]}